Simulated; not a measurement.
{"formula": "Ti4MnFe", "space_group": "P4/mmm", "property": "optical response and colour of a metal", "method": {"name": "r²SCAN", "program": "dft", "known_error": "In our tests on 21 metals, its reflectance near 633 nm missed the measured one by 4 percentage points in the median, but by 19 to 28 in copper, TiN and AuAl₂, and in an earlier test by 38 in VN."}, "notes": ["The spectrum is that of independent particles, without local fields or spin–orbit coupling. The free electrons' damping isn't calculated, but taken as 0.1 eV. The transitions between bands are smeared by 0.1 eV, and their lifetimes, which would smooth peaks and dips, are left out.", "A reflectance is a flat surface's at normal incidence, and the colour is that of its mirror reflection in daylight. They and ε are means over polarisations. The film is free-standing and has that mean ε, and the sunlight is AM1.5G. The sphere is far smaller than the wavelength, and a value for a range is a mean over photon energy.", "These are the figures of the magnetic order that is given, and can change much with that order. The plasma energy and colour can be far off if the moments are false.", "The lowest plasmon is taken as the first energy at which ε₁ rises through zero with an ε₂ under 2, or under 5 if that zero is sharp. The strongest peak of energy loss can lie far higher. Over 8 eV ε₁ often grazes zero, so the plasmon can be many eV wide, and another zero could have counted. Its energy hasn't been tested against measurement.", "The remaining notes are on the crystal's structure and ground state.", "r²SCAN puts the magnetic metals Cr, Fe and Co too low in energy beside many of their compounds, so one that has been made can seem unstable, most of all where that element is among its competing phases.", "r²SCAN can give a metal moments that are too large, or that the real one lacks, and can choose the wrong order."], "values": {"unscreened_plasma_energy_of_free_electrons_eV": 3.21, "least_unscreened_plasma_energy_over_polarisations_eV": 2.36, "polarisation_of_plasmon_and_onset": "across c", "lowest_plasmon_eV": 15.79, "interband_onset_eV": null, "reflectance_percent": {"450 nm": 54, "550 nm": 54, "633 nm": 54, "650 nm": 54}, "permittivity_at_633_nm": {"ε1": 7.8, "ε2": 26}, "interband_ε2": {"0.5 eV": 35, "0.75 eV": 41, "1 eV": 31, "1.25 eV": 33, "1.5 eV": 31, "2 eV": 26, "3 eV": 23, "5 eV": 8.7}, "colour_CIELAB": {"L*": 79, "a*": 0, "b*": 0, "C*": 0}, "sunlight_absorbed_by_an_opaque_piece_percent": 44, "daylight_through_a_10_nm_film_percent": 17, "width_of_hyperbolic_range_eV": 0.0, "absorption_of_a_small_sphere_in_water_um2_per_um3": {"400 to 700 nm": 9.6, "700 to 1350 nm": 3.8}, "mean_interband_ε2_from_800_to_2500_nm": 34}, "structure": {"cell": {"a": 3.037, "c": 9.611}, "sites": [["Ti", "2g", 0, 0, 0.3519], ["Ti", "2h", 0.5, 0.5, 0.1454], ["Mn", "1a", 0, 0, 0], ["Fe", "1d", 0.5, 0.5, 0.5]], "relaxed_in": "r²SCAN", "starting_structure": "a calculated one from the Alexandria database"}, "ground_state": {"method": "r²SCAN", "program": "dft", "energy_above_hull_meV_per_atom": 40, "magnetic_order": "ferrimagnetic"}, "notes_on_the_results": {"notes": ["The free electrons' plasma energy is 3.21 eV (3.6 across c and 2.4 along c). The plasmon is given for light polarised across c, where the crystal conducts best. That polarisation's ε₁ first rises through zero at 0.53 eV, but with an ε₂ of 34 that is too damped to count as a plasmon. The lowest zero that is sharp, or has little loss, is the plasmon at 15.79 eV.", "Up to 8 eV, the mean ε₂ of the transitions between bands has a local peak of 3.9 at 7.4 eV. For light polarised across c, the ε₂ of the transitions between bands is already over 1 at 0.3 eV, the lowest energy that is looked at, so no onset is given. A clear window, in which it stays under 1 just above the plasmon, is looked for only where the plasmon lies under 5 eV.", "The absorption of a small sphere of it in water has no strong, clear peak between 0.5 and 5 eV, but rises to 47 μm² per μm³ by 5 eV. The sphere's plasmon needs ε₁ near −3.5 and a small ε₂.", "From 3.02 eV to 3.30 eV, ε₁ is negative for one polarisation and positive for another, and that is the widest of several such stretches. But to count as hyperbolic it has to be larger in size than ε₂ in both, and no such range is 0.05 eV wide. Within that stretch it comes nearest at 3.24 eV, where ε is 0.97 + 23i across c and −0.43 + 22i along c."]}, "run_times": {"this_property": ["r²SCAN single point with independent-particle optics (6 atoms, 972 k-points, 100 bands, k·p interpolation between the k-points, spin-polarised): 89 s on 4 vCPUs (AMD EPYC)."]}}